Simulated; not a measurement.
{"formula": "RbKLiAlF6", "space_group": "R-3m", "property": "Bader charges", "method": {"name": "r²SCAN, with Bader's analysis of the density", "program": "our DFT code", "known_error": "In our tests on over 100 crystals, our DFT code's and VASP's mean charges of an element differed by 0.01 e in the median, and by about 0.3 e at most, in perchlorates, where our DFT code's match a calculation with all the electrons."}, "notes": ["A Bader charge is not an oxidation state: in a salt it's usually smaller, and in an alloy it also counts how the atoms share the space.", "Our own script averages the atoms' charges, and gives any maximum of the density on a bond between two like atoms of a non-metal or metalloid to those atoms.", "The remaining notes are on the crystal's structure and ground state.", "The gap of a halide in r²SCAN is typically 25 to 35% too narrow, by our tests."], "values": {"mean_charges_e": {"Rb": 0.91, "K": 0.9, "Li": 0.92, "Al": 2.63, "F": -0.89}, "mean_basin_volumes_Å3": {"Rb": 21.8, "K": 17.9, "Li": 3.1, "Al": 3.0, "F": 13.9}}, "structure": {"cell": {"a": 5.693, "c": 27.683}, "sites": [["Rb", "6c", 0, 0, 0.2176], ["K", "6c", 0, 0, 0.3718], ["Li", "6c", 0, 0, 0.0963], ["Al", "3a", 0, 0, 0], ["Al", "3b", 0, 0, 0.5], ["F", "18h", 0.1467, 0.8533, 0.9611], ["F", "18h", 0.1518, 0.8482, 0.5378]], "relaxed_in": "r²SCAN", "starting_structure": "a calculated one from the Open Quantum Materials Database"}, "ground_state": {"method": "r²SCAN", "program": "our DFT code", "energy_above_hull_meV_per_atom": 4, "magnetic_order": "none"}, "run_times": {"this_property": ["Our DFT code, r²SCAN single point with Bader charges (20 atoms, 196 k-points): 28 s on 4 vCPUs (Intel Xeon)."]}}